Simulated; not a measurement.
{"film": "amorphous WO₃", "guest": "Co", "method": "Plane-wave PAW DFT in our DFT code, at Γ, in fixed periodic cells with one added atom of the guest. Many starts were proposed by a learned potential, and r²SCAN found every structure here, with a cutoff of 330 eV, coarse grids and a held total spin. Energies are single points at those structures, with a free spin and the program's search for lower electronic states, in r²SCAN, r²SCAN+rVV10 and PBEsol at 570 eV, and in HSE06 and DD-PBE0 at 510 eV. (The cutoffs are smooth, and the program's warnings quote their upper ends, 10% higher.) Another method may prefer another site, spin or path than r²SCAN's. DD-PBE0 is PBE0 with 1/ε∞ of exact exchange, here 0.29. A full shell with a wide gap was tested for a magnetic state only in r²SCAN. There is no spin–orbit coupling, and no thermal or zero-point term. A cell's highest filled and lowest empty Kohn–Sham levels are given where they lie at the guest, shifted for its images, which can put them outside the gap.", "cells": "The film is modelled by 6 periodic cells, with no surface, which were chosen from 7 for a low energy and a wide gap. First the learned potential PET-MAD-S 1.6 quenched them from the melt at a median rate of about 70 K/ps, with springs to keep hot anions from pairing. r²SCAN, in an earlier build of our DFT code, then aged each by keeping whichever of over 100 local disturbances lowered it, and r²SCAN+rVV10 relaxed it to zero stress. The cells that are wide enough to use are open ones, with large voids and many terminal O. This record uses 2 of them.", "check_against_measurements": "We found no measured energy of solution or charge level to check these against. Ten ions' bonds in silica, two silicate glasses and As₂Se₃ were a mean of 3.7% from those in X-ray absorption, and mostly too long, which missed our mark of 3%. The measured ions have compensating charges nearby, which these lack, and six are in a glass of another composition.", "known_errors": "Cells scatter by a median 0.14 eV, and in 10 trials another seed's first search moved the stablest energy by a mean of 0.15 eV (each about 6% of a typical one), and at worst by 0.65 eV. In cells four times as large, 9 energies at charge +1 moved by a mean of 0.02 eV (about 1%), 16 at +2 by 0.10 eV (2%), and 10 at higher charges by 0.25 eV (5%), and at worst by 0.53 eV. About a tenth of charged sites have a potential that is centred away from the guest, and can be further off. VASP's r²SCAN, at the same structures, differed from 21 energies of solution by a mean of 0.04 eV (1.5%). A search twice as hard found a site over 0.1 eV lower for 16 of 81 charges, and ended that much higher for 3. Real films have rarer and deeper sites, and other defects, than a few small cells do, and their density may differ.", "film_alone": {"atoms_in_a_cell": {"O": 81, "W": 27}, "density_g_per_cm3": 5.0, "gap_at_Γ_eV": {"r²SCAN": 2.71, "r²SCAN+rVV10": 2.71, "PBEsol": 2.35, "HSE06": 3.7, "DD-PBE0": 4.81}}, "definitions": "An energy of solution is that of moving one atom from its own crystal (ferromagnetic hcp Co, relaxed in each semilocal method on a dense mesh), or from the vacuum, to the lowest site found in a cell. Any electrons go to or from the middle of that method's gap. A real contact sets another Fermi level, and each eV higher adds the charge × 1 eV, so a negative energy needn't mean that the metal dissolves. A charge is the whole cell's, and needn't be the guest's oxidation state. Its images are corrected by Kumagai and Oba's scheme. Charges from −1 to +3 were tried. A learned potential relaxed over 100 starts in a cell, in its voids and its bonds, and at each charge r²SCAN relaxed the lowest few and some others. In cell 2 r²SCAN also started from low sites found there for Ir, Zn and Ga. In cell 1 r²SCAN also started from low sites found there for Fe. The guest replaces no atom, so a slow reaction with the film could end lower. A charge has values only if r²SCAN leaves no loose electron, hole or spin in the film in at least half of the cells, though the film's own bonds may take up or give a pair of electrons. A level under 0 or over the gap lies in a band. Two of the film's atoms count as bonded up to 0.33 Å over their covalent radii's sum, unless both are Si, Ge, B or P and they share two or more N, O or C neighbours. A bond is listed as broken or made only if their distance also changes by over 0.5 Å, and a metal's contacts with metals, Si or Ge aren't listed.", "stablest_charge_at_mid-gap": {"r²SCAN": "+2", "r²SCAN+rVV10": "+2", "PBEsol": "+2", "HSE06": "+2", "DD-PBE0": "+2"}, "its_mean_energy_of_solution_eV": {"from_its_crystal": {"r²SCAN": -3.21, "r²SCAN+rVV10": -2.96, "PBEsol": -1.72}, "from_the_free_atom": {"r²SCAN": -7.84, "r²SCAN+rVV10": -7.86, "PBEsol": -7.54, "HSE06": -8.01, "DD-PBE0": -8.15}}, "references'_moments_μB": {"the_free_atom": 3.0, "an_atom_of_its_crystal": {"r²SCAN": 1.8, "r²SCAN+rVV10": 1.7, "PBEsol": 1.6}}, "mean_charge_levels_over_the_valence_edge_eV": {"r²SCAN": {"+3/+2": 1.0}, "r²SCAN+rVV10": {"+3/+2": 1.0}, "PBEsol": {"+3/+2": 1.01}, "HSE06": {"+3/+2": 1.35}, "DD-PBE0": {"+3/+2": 1.88}}, "methods_agree_on": {"the_stablest_charge": true, "the_sign_from_its_crystal": true, "the_sign_from_the_free_atom": true}, "by_charge": {"+2": {"mean_from_its_crystal_eV": {"r²SCAN": -3.21, "r²SCAN+rVV10": -2.96, "PBEsol": -1.72}, "mean_from_the_free_atom_eV": {"r²SCAN": -7.84, "r²SCAN+rVV10": -7.86, "PBEsol": -7.54, "HSE06": -8.01, "DD-PBE0": -8.15}, "r²SCAN_lowest_sites": {"cell 1": {"charge_correction_in_that_eV": 0.36, "film's_bonds_changed": {"broken": {"W–O": 17}, "made": {"W–O": 18}}, "neighbours_Å": "O 1.85, O 1.89, O 1.93, O 1.94", "guest's_Bader_charge_e": 1.49, "cell's_moment_μB": 3.0, "guest's_Hirshfeld_moment_μB": 2.61, "highest_filled_level": {"over_the_film's_valence_edge_eV": 0.88, "share_on_the_guest": 0.74}}, "cell 2": {"from_its_crystal_eV": -3.68, "charge_correction_in_that_eV": 0.44, "film's_bonds_changed": {"broken": {"W–O": 9}, "made": {"W–O": 7}}, "neighbours_Å": "O 1.89, O 1.92, O 1.92, O 2.02", "guest's_Bader_charge_e": 1.48, "cell's_moment_μB": 3.0, "guest's_Hirshfeld_moment_μB": 2.66, "highest_filled_level": {"over_the_film's_valence_edge_eV": 1.22, "share_on_the_guest": 0.78}, "atoms_within_3.6_Å_of_the_guest_xyz": "O -0.78 -0.03 1.72; O 1.08 1.53 0.42; O 0.27 -1.88 -0.31; O -1.39 0.26 -1.45; W -2.18 1.81 -1.55; O -2.41 2.33 0.14; O -0.63 2.88 -1.63; W -0.14 -3.40 0.47; O -0.92 2.57 2.15; W -1.14 0.84 3.23; W 1.35 2.99 1.40"}}}}, "charges_with_no_value": {"−1": "In r²SCAN an electron lies in the film, away from the guest, in most or all of the cells.", "0": "In r²SCAN an electron lies in the film, away from the guest, in most or all of the cells.", "+1": "In r²SCAN an electron lies in the film, away from the guest, in most or all of the cells."}, "doubts": ["Some of these results are doubtful; see the notes after them."], "notes_on_the_results": {"doubts": ["At charge +2 in cell 1, the film ends 1.43 eV lower in r²SCAN once the guest is taken out again, and that gain isn't counted.", "At charge +3 in cell 1, the film ends 1.43 eV lower in r²SCAN once the guest is taken out again, and that gain isn't counted."]}, "run_times": ["the guest's starting places, by geometry alone, 2 runs: 10 s each on 4 vCPUs (Intel Xeon).", "relaxations with a learned potential, and not DFT, 20 runs (109 atoms): 7 to 29 s each on one shared H100.", "relaxations at each charge, in r²SCAN at the searches' cutoff, in our DFT code, 2 runs (109 atoms): 330 to 487 s each on one H100.", "relaxations at each charge, in r²SCAN at the searches' cutoff, in our DFT code, 6 runs (109 atoms): 436 to 1,981 s each on 4 vCPUs (AMD EPYC, AMD EPYC 9755).", "single points in r²SCAN, then r²SCAN+rVV10, then PBEsol, with the search for lower states, in our DFT code, 6 runs (108 to 109 atoms): 149 to 958 s each on 8 vCPUs (AMD EPYC, AMD EPYC 9755, Intel Xeon 6975P-C).", "single points in HSE06, then DD-PBE0, with the search for lower states, in our DFT code, 2 runs (108 atoms): 16 to 29 s each on one H200.", "relaxations of the film with the guest taken out, in r²SCAN at the searches' cutoff, in our DFT code, 4 runs (108 atoms): 316 to 680 s each on 4 vCPUs (AMD EPYC, AMD EPYC 9755).", "single points in r²SCAN, with the search for lower states, in our DFT code, 3 runs (108 atoms): 177 to 282 s each on 8 vCPUs (AMD EPYC 9755).", "single points in HSE06, then DD-PBE0, with the search for lower states, in our DFT code, 4 runs (109 atoms): 41 to 62 s each on one H100.", "the free atom in r²SCAN, in our DFT code (1 atoms): 367 s on 8 vCPUs (AMD EPYC).", "the free atom in r²SCAN+rVV10, in our DFT code (1 atoms): 169 s on 8 vCPUs (AMD EPYC).", "the free atom in PBEsol, in our DFT code (1 atoms): 37 s on 8 vCPUs (AMD EPYC).", "the free atom in HSE06, in our DFT code (1 atoms): 197 s on 8 vCPUs (AMD EPYC).", "the free atom in DD-PBE0, in our DFT code (1 atoms): 386 s on 8 vCPUs (Intel Xeon).", "the guest's own crystal, relaxed in r²SCAN, in our DFT code (2 atoms): 24 s on 8 vCPUs (AMD EPYC).", "the guest's own crystal, relaxed in r²SCAN+rVV10, in our DFT code (2 atoms): 17 s on 8 vCPUs (AMD EPYC).", "the guest's own crystal, relaxed in PBEsol, in our DFT code (2 atoms): 10 s on 8 vCPUs (AMD EPYC)."]}